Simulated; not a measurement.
{"formula": "Mn12O5F19", "space_group": "P1", "property": "Bader charges", "method": {"name": "r²SCAN+U (U = 1.7 eV on Mn), with Bader's analysis of the density", "program": "our DFT code", "known_error": "In our tests on over 100 crystals, our DFT code's and VASP's mean charges of an element differed by 0.01 e in the median, and by about 0.3 e at most, in perchlorates, where our DFT code's match a calculation with all the electrons."}, "notes": ["Sites are numbered by element in the order of the structure's list, and are given only where an element's atoms differ by 0.05 e or more.", "A Bader charge is not an oxidation state: in a salt it's usually smaller, and in an alloy it also counts how the atoms share the space.", "Our own script averages the atoms' charges, and gives any maximum of the density on a bond between two like atoms of a non-metal or metalloid to those atoms.", "Electrons between the atoms, as in an electride, count as an atom's unless the density has a maximum there.", "The remaining notes are on the crystal's structure and ground state.", "r²SCAN+U can choose the wrong magnetic order, or give one to a crystal that really has none."], "caution": "The crystal's structure or ground state is in some doubt; see the notes after the results.", "values": {"mean_charges_e": {"Mn": 1.77, "O": -1.17, "F": -0.81}, "charges_of_unlike_sites_e": {"Mn1": 1.88, "Mn2": 1.79, "Mn3": 1.74, "Mn4": 1.69, "Mn5": 1.71, "Mn6": 1.87, "Mn7": 1.89, "Mn8": 1.67, "Mn9": 1.69, "Mn10": 1.71, "Mn11": 1.71, "Mn12": 1.86}, "mean_basin_volumes_Å3": {"Mn": 9.2, "O": 14.1, "F": 13.3}}, "structure": {"cell": {"a": 4.807, "b": 5.746, "c": 15.763, "alpha": 90.35, "beta": 90.03, "gamma": 93.31}, "sites": [["Mn", "1a", 0, 0, 0], ["Mn", "1a", 0.0142, 0.3162, 0.831], ["Mn", "1a", 0.0106, 0.3093, 0.1607], ["Mn", "1a", 0.0253, 0.9845, 0.6756], ["Mn", "1a", 0.0265, 0.0054, 0.337], ["Mn", "1a", 0.052, 0.3231, 0.4986], ["Mn", "1a", 0.5069, 0.7999, 0.5009], ["Mn", "1a", 0.5051, 0.4745, 0.3333], ["Mn", "1a", 0.5266, 0.488, 0.6592], ["Mn", "1a", 0.5318, 0.5212, 0.9971], ["Mn", "1a", 0.5342, 0.8387, 0.1641], ["Mn", "1a", 0.5618, 0.8345, 0.8359], ["O", "1a", 0.2272, 0.2704, 0.3971], ["O", "1a", 0.3077, 0.5467, 0.5506], ["O", "1a", 0.7421, 0.7961, 0.9411], ["O", "1a", 0.8041, 0.0502, 0.782], ["O", "1a", 0.8067, 0.0448, 0.1015], ["F", "1a", 0.2428, 0.0462, 0.8981], ["F", "1a", 0.2685, 0.273, 0.728], ["F", "1a", 0.258, 0.2654, 0.0482], ["F", "1a", 0.269, 0.0364, 0.5639], ["F", "1a", 0.2594, 0.0592, 0.2242], ["F", "1a", 0.2771, 0.7635, 0.0563], ["F", "1a", 0.2804, 0.5529, 0.2183], ["F", "1a", 0.3046, 0.5565, 0.8782], ["F", "1a", 0.2991, 0.7751, 0.39], ["F", "1a", 0.3344, 0.7833, 0.7299], ["F", "1a", 0.7445, 0.5474, 0.1134], ["F", "1a", 0.7568, 0.779, 0.6048], ["F", "1a", 0.7513, 0.7668, 0.2802], ["F", "1a", 0.7798, 0.5543, 0.7673], ["F", "1a", 0.7606, 0.5555, 0.443], ["F", "1a", 0.7753, 0.0447, 0.4553], ["F", "1a", 0.7809, 0.2566, 0.2736], ["F", "1a", 0.8028, 0.3004, 0.9413], ["F", "1a", 0.8369, 0.2835, 0.6062]], "relaxed_in": "r²SCAN+U (U = 1.7 eV on Mn)", "starting_structure": "a calculated one from the Materials Project"}, "ground_state": {"method": "r²SCAN+U", "program": "our DFT code", "energy_above_hull_meV_per_atom": 57, "magnetic_order": "ferromagnetic", "kind_of_order_is_decided_in_this_method": false}, "notes_on_the_results": {"notes": ["The remaining notes are on the crystal's structure and ground state.", "The magnetic order is undecided, since the lowest states are too close to rank with confidence.", "The ground state's Fermi level lies about 0.3 eV below a gap of about 0.3 eV, with 2 holes between them for every 36 atoms.", "The crystal comes out as a metal with its U, which suits insulators: a U favours moments, and an order of charges or orbitals that would open a gap can be missed."]}, "run_times": {"this_property": ["Our DFT code, r²SCAN+U single point with Bader charges (36 atoms, 200 k-points, spin-polarised): 21 min on 16 vCPUs (Intel Xeon)."]}}